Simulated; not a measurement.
{"material": "amorphous SiO₂/largely crystalline HfO₂ with an oxide layer of Ag, at 10.9×10¹⁴ cations/cm²", "family": "thinner and thicker dipole layers between amorphous silica and largely crystalline hafnia", "design": {"dopant": "Ag", "codopant": null, "share": 50, "cations": 12}, "added_cations_1e14_per_cm2": {"Ag": 10.88}, "method": "Learned potentials made this structure. NEP89 quenched the two films, and PET-MAD relaxed them, and then, with every mass set to 25 u, melted the middle of the stack at 5000 K, held it at 3200 K for 4.5 ps, cooled it to 1400 K in 9 ps and then to 100 K, and relaxed it. r²SCAN at 500 eV (PAW, Γ point, dipole correction) then relaxed it for up to 12 steps, towards 0.12 eV/Å. Atoms tagged 0 stayed where the potentials put them, and those tagged 2 moved as one body. The undoped stacks' and crystalline oxides' values were calculated beforehand in the DFT code, with the same PAW files. A threshold shift is the vacuum step of a blank, which is the same stack with a layer of HfO₂, less this stack's. The blank's layer has as many cations as this one. What HSE06 adds to the blank is taken from a blank with eight. No cell was tested for whether bonds still join the silica to the hafnia.", "check_against_measurements": "At this dose the method failed its check. With La, Al and Y, mean shifts from the blank were 0.37 V off, where predicting no shift gives 0.29, though the three came out in the measured order. From the stack with no layer, which wasn't the check's zero, they were 0.20 V off. The measured values were interpolated or scaled from other doses, and the other elements and quantities are unchecked at this one. No measured shift was compared for Ag.", "limits": "There is no silicon channel, gate metal or fixed charge, and the layer was put at the interface by hand. The potentials have no explicit long-range electrostatics. PET-MAD's energies favour large dipoles more than r²SCAN's do, so it probably exaggerates differences between layers. The slab's free faces can set its gap. The melt's height is fixed by an assumed volume for each oxide, which the added thickness mostly repeats.", "note": "This is one small glass. Its step scatters from glass to glass by 0.6 to 1.2 V, depending on the layer, so only the mean of many is a prediction. A state's shares are as the DFT code divides it among the atoms, and another division would give other shares.", "zero_of_the_shifts": "The blank only adds HfO₂ to HfO₂, which should shift nothing, yet its vacuum step lies 0.41 ± 0.05 V from that of the stack with no layer, for an unknown cause. So the zero of these shifts is unsure by about that much, and those from the blank were mostly more negative than the measured ones.", "threshold_shift_of_all_cells_V": {"mean": -1.134, "standard_error": 0.082, "cells": 111, "mean_from_the_stack_with_no_layer": -0.73}, "r2SCAN": {"vacuum_step_hafnia_less_silica_eV": -1.527, "slab_gap_eV": 1.762, "highest_filled_state_shares": {"Si": 0.02, "O": 0.42, "Hf": 0.01, "Ag": 0.55}, "lowest_empty_state_shares": {"Si": 0.02, "O": 0.37, "Hf": 0.04, "Ag": 0.57}, "threshold_shift_V": -0.27, "largest_force_left_eV_per_angstrom": 0.111, "dopants": {"Ag": {"effective_coordination_number": 2.65, "oxygen_bond_angstrom": 2.249, "share_of_its_oxygens_on_Si": 0.53, "share_of_its_oxygens_on_Hf": 0.53}}, "Si_O_Si_bridges": 43, "oxygens_on_one_Si": 10, "O_O_bonds": 0}, "structure_from_the_learned_potentials": {"cell_angstrom": [10.5, 10.5, 30.0], "elements": "Si O Si O O O O Si Si Si O Si Si O O O O O Si O O O Si Si O O Si O O Si Si O Si O O O O O Si O O Si O O O O O Si Si O O O O Si Si O O O O O O Si Si O O O O Si O Si O O O Hf Hf O Hf Hf O Hf Hf O O O O O O O O O Hf Hf Hf O O O O O O O Hf Hf Hf Hf O O O O Hf O O O Hf O O Hf O O O O O Hf O O O O O Hf O O O O Hf O Hf Hf Hf Hf O O O O O Hf Ag O Ag Ag Ag O O Ag Ag O Ag Ag Ag O O Ag Ag Ag", "tags": "111110010000110110011101010101100001001110000101001011000001110010111011222111211211211111222111121211121212111112122212112122121112111112111221111111111111111111", "positions_angstrom": [[6.419, 6.868, 9.807], [9.776, 1.398, 12.435], [0.958, 7.954, 12.345], [0.9, 5.367, 16.452], [7.232, 0.318, 10.002], [4.228, 0.771, 6.144], [3.615, 0.023, 8.499], [0.022, 6.476, 10.267], [8.544, 1.323, 6.26], [1.654, 8.799, 6.764], [7.317, 7.693, 6.241], [6.32, 3.353, 6.296], [8.855, 6.447, 12.452], [6.95, 3.265, 10.392], [10.498, 6.438, 8.685], [6.476, 5.79, 11.027], [8.509, 4.814, 12.261], [3.289, 8.769, 6.595], [4.272, 9.977, 7.114], [6.814, 8.309, 10.356], [9.83, 2.303, 15.976], [7.795, 7.15, 13.383], [1.027, 1.058, 5.975], [5.683, 3.012, 9.346], [3.034, 5.487, 8.161], [4.514, 2.131, 10.106], [7.544, 6.204, 6.884], [0.478, 9.522, 12.287], [8.376, 9.32, 8.124], [3.206, 1.695, 11.038], [7.046, 4.382, 11.61], [3.107, 3.1, 7.27], [0.102, 6.146, 7.106], [7.594, 2.522, 5.711], [7.888, 10.376, 5.844], [6.251, 3.797, 12.917], [9.104, 5.886, 6.577], [1.35, 9.315, 8.306], [1.839, 4.289, 10.642], [9.824, 0.107, 10.038], [1.105, 7.565, 10.772], [2.081, 4.222, 7.805], [1.308, 1.248, 7.581], [0.946, 4.78, 6.798], [2.177, 1.953, 5.197], [0.48, 5.069, 11.004], [8.712, 1.345, 7.904], [7.001, 9.677, 11.193], [7.343, 9.203, 6.844], [6.665, 4.953, 6.304], [2.321, 7.778, 13.18], [1.139, 9.95, 5.717], [5.85, 9.945, 12.249], [4.005, 5.64, 9.408], [8.544, 0.18, 9.028], [5.803, 9.532, 7.236], [6.145, 2.661, 7.774], [0.892, 7.412, 6.456], [7.179, 6.339, 8.463], [2.356, 3.057, 11.532], [1.502, 3.666, 9.19], [0.05, 0.823, 16.178], [2.012, 0.276, 8.692], [4.918, 3.121, 5.459], [3.074, 5.362, 10.711], [10.025, 1.533, 5.615], [2.045, 0.892, 10.181], [9.785, 10.488, 11.687], [5.073, 4.48, 9.183], [3.613, 2.255, 5.97], [4.816, 7.019, 9.465], [8.417, 9.668, 12.013], [2.025, 9.631, 22.954], [9.031, 7.959, 24.084], [0.292, 5.523, 22.476], [0.208, 6.187, 20.458], [9.046, 2.631, 21.87], [5.321, 2.498, 17.607], [9.04, 4.533, 22.981], [3.304, 0.184, 16.632], [5.36, 7.751, 20.313], [7.282, 6.714, 24.212], [3.541, 0.986, 12.416], [7.288, 1.147, 21.65], [5.529, 1.567, 23.658], [3.525, 8.872, 20.368], [7.297, 6.688, 20.441], [5.859, 9.707, 20.028], [9.109, 1.884, 19.824], [5.446, 2.001, 19.785], [3.772, 0.232, 23.491], [7.273, 0.231, 23.503], [5.528, 7.968, 24.078], [4.712, 1.584, 15.818], [3.767, 3.612, 21.456], [10.358, 10.08, 15.242], [2.062, 1.52, 20.092], [3.784, 9.154, 24.794], [8.622, 9.668, 19.786], [9.032, 1.563, 23.674], [0.448, 0.32, 19.644], [1.728, 3.489, 16.474], [3.797, 0.295, 19.78], [3.792, 5.526, 22.474], [3.788, 6.291, 20.568], [2.031, 1.567, 23.656], [9.111, 7.024, 18.415], [2.02, 7.06, 22.277], [7.144, 6.008, 17.916], [3.926, 1.067, 21.701], [6.051, 4.337, 17.619], [2.248, 10.266, 18.384], [2.044, 2.616, 21.872], [5.542, 4.54, 22.971], [5.521, 7.104, 18.486], [0.271, 0.229, 23.501], [5.522, 7.06, 22.272], [3.781, 6.712, 24.215], [8.704, 4.576, 18.003], [0.277, 9.149, 24.803], [0.533, 3.52, 18.243], [7.229, 0.62, 19.665], [7.271, 9.152, 24.803], [3.438, 8.991, 15.712], [2.041, 4.537, 22.973], [0.282, 6.708, 24.221], [7.307, 3.686, 21.385], [7.297, 5.524, 22.474], [0.298, 3.585, 21.461], [7.297, 1.678, 17.846], [2.256, 3.724, 14.549], [5.53, 9.632, 22.942], [9.125, 2.647, 17.908], [0.534, 8.881, 20.245], [0.107, 5.552, 18.288], [9.126, 7.795, 20.262], [5.528, 2.669, 21.846], [2.028, 7.963, 24.083], [10.172, 0.646, 17.777], [6.976, 6.728, 16.145], [0.153, 0.98, 21.652], [9.034, 7.056, 22.276], [9.025, 9.627, 22.957], [2.063, 7.486, 20.248], [8.829, 8.649, 14.615], [9.062, 6.848, 10.851], [0.722, 2.628, 13.413], [2.466, 5.707, 13.8], [4.153, 8.758, 12.708], [1.651, 1.337, 16.122], [4.711, 0.453, 18.008], [2.029, 7.318, 16.044], [2.021, 0.092, 13.777], [10.363, 6.917, 13.027], [4.251, 3.37, 13.698], [3.828, 5.68, 17.685], [5.201, 7.836, 15.835], [1.83, 6.694, 18.471], [3.412, 3.329, 17.458], [6.462, 5.446, 14.461], [7.875, 2.163, 13.229], [5.456, 0.695, 13.986]]}, "structure_after_r2SCAN": {"cell_angstrom": [10.5, 10.5, 30.0], "elements": "Si O Si O O O O Si Si Si O Si Si O O O O O Si O O O Si Si O O Si O O Si Si O Si O O O O O Si O O Si O O O O O Si Si O O O O Si Si O O O O O O Si Si O O O O Si O Si O O O Hf Hf O Hf Hf O Hf Hf O O O O O O O O O Hf Hf Hf O O O O O O O Hf Hf Hf Hf O O O O Hf O O O Hf O O Hf O O O O O Hf O O O O O Hf O O O O Hf O Hf Hf Hf Hf O O O O O Hf Ag O Ag Ag Ag O O Ag Ag O Ag Ag Ag O O Ag Ag Ag", "tags": "111110010000110110011101010101100001001110000101001011000001110010111011222111211211211111222111121211121212111112122212112122121112111112111221111111111111111111", "positions_angstrom": [[6.413, 6.877, 9.8], [9.74, 1.41, 12.416], [0.936, 7.968, 12.337], [0.861, 5.424, 16.394], [7.225, 0.332, 9.985], [4.228, 0.771, 6.144], [3.615, 0.023, 8.499], [0.014, 6.48, 10.266], [8.544, 1.323, 6.26], [1.654, 8.799, 6.764], [7.317, 7.693, 6.241], [6.32, 3.353, 6.296], [8.838, 6.466, 12.444], [6.967, 3.286, 10.376], [10.498, 6.438, 8.685], [6.469, 5.804, 11.022], [8.506, 4.827, 12.26], [3.289, 8.769, 6.595], [4.272, 9.977, 7.114], [6.805, 8.322, 10.339], [9.798, 2.376, 15.926], [7.749, 7.171, 13.34], [1.027, 1.058, 5.975], [5.691, 3.02, 9.345], [3.034, 5.487, 8.161], [4.524, 2.136, 10.105], [7.544, 6.204, 6.884], [0.451, 9.533, 12.289], [8.376, 9.32, 8.124], [3.212, 1.709, 11.033], [7.047, 4.399, 11.597], [3.107, 3.1, 7.27], [0.102, 6.146, 7.106], [7.594, 2.522, 5.711], [7.888, 10.376, 5.844], [6.24, 3.795, 12.88], [9.104, 5.886, 6.577], [1.35, 9.315, 8.306], [1.838, 4.297, 10.638], [9.824, 0.106, 10.034], [1.085, 7.579, 10.767], [2.081, 4.222, 7.805], [1.308, 1.248, 7.581], [0.946, 4.78, 6.798], [2.177, 1.953, 5.197], [0.48, 5.076, 11.002], [8.712, 1.345, 7.904], [6.984, 9.691, 11.169], [7.343, 9.203, 6.844], [6.665, 4.953, 6.304], [2.309, 7.804, 13.15], [1.139, 9.95, 5.717], [5.823, 9.98, 12.209], [4.004, 5.645, 9.406], [8.544, 0.18, 9.028], [5.803, 9.532, 7.236], [6.145, 2.661, 7.774], [0.892, 7.412, 6.456], [7.179, 6.339, 8.463], [2.371, 3.072, 11.524], [1.505, 3.67, 9.189], [0.014, 0.895, 16.123], [2.012, 0.276, 8.692], [4.918, 3.121, 5.459], [3.067, 5.375, 10.705], [10.025, 1.533, 5.615], [2.052, 0.901, 10.18], [9.762, 10.493, 11.68], [5.07, 4.483, 9.184], [3.613, 2.255, 5.97], [4.811, 7.025, 9.457], [8.393, 9.674, 11.993], [1.986, 9.684, 22.895], [8.992, 8.013, 24.026], [0.253, 5.576, 22.417], [0.173, 6.239, 20.395], [9.009, 2.68, 21.815], [5.29, 2.544, 17.56], [9.001, 4.587, 22.923], [3.266, 0.223, 16.583], [5.321, 7.806, 20.257], [7.243, 6.768, 24.153], [3.54, 1.013, 12.419], [7.249, 1.193, 21.592], [5.49, 1.621, 23.6], [3.489, 8.921, 20.308], [7.262, 6.733, 20.397], [5.82, 9.766, 19.976], [9.07, 1.948, 19.77], [5.41, 2.053, 19.738], [3.733, 0.285, 23.432], [7.234, 0.285, 23.444], [5.489, 8.021, 24.019], [4.677, 1.619, 15.763], [3.729, 3.666, 21.404], [10.31, 10.162, 15.173], [2.016, 1.572, 20.045], [3.744, 9.207, 24.736], [8.596, 9.725, 19.737], [8.993, 1.617, 23.616], [0.406, 0.364, 19.585], [1.689, 3.536, 16.421], [3.756, 0.341, 19.73], [3.753, 5.58, 22.416], [3.752, 6.344, 20.512], [1.992, 1.621, 23.598], [9.071, 7.085, 18.361], [1.981, 7.114, 22.219], [7.117, 6.06, 17.864], [3.88, 1.124, 21.646], [6.025, 4.376, 17.637], [2.206, 10.314, 18.345], [2.008, 2.665, 21.814], [5.503, 4.594, 22.913], [5.503, 7.176, 18.434], [0.232, 0.283, 23.443], [5.483, 7.113, 22.213], [3.742, 6.766, 24.156], [8.672, 4.631, 17.943], [0.238, 9.203, 24.744], [0.496, 3.585, 18.189], [7.194, 0.671, 19.608], [7.232, 9.206, 24.744], [3.399, 9.035, 15.673], [2.002, 4.591, 22.914], [0.243, 6.762, 24.162], [7.268, 3.737, 21.336], [7.258, 5.577, 22.415], [0.26, 3.637, 21.415], [7.262, 1.732, 17.799], [2.196, 3.744, 14.497], [5.491, 9.686, 22.884], [9.082, 2.706, 17.854], [0.498, 8.929, 20.195], [0.066, 5.598, 18.23], [9.096, 7.846, 20.2], [5.488, 2.719, 21.79], [1.988, 8.016, 24.024], [10.132, 0.714, 17.72], [6.946, 6.742, 16.086], [0.113, 1.027, 21.595], [8.995, 7.11, 22.218], [8.986, 9.68, 22.898], [2.025, 7.537, 20.186], [8.742, 8.729, 14.572], [9.053, 6.854, 10.842], [0.674, 2.666, 13.358], [2.488, 5.72, 13.73], [4.114, 8.821, 12.658], [1.619, 1.383, 16.096], [4.666, 0.51, 17.96], [2.052, 7.313, 15.979], [1.986, 0.138, 13.745], [10.343, 6.935, 13.024], [4.248, 3.405, 13.726], [3.808, 5.723, 17.647], [5.151, 7.831, 15.71], [1.801, 6.736, 18.419], [3.377, 3.377, 17.397], [6.435, 5.464, 14.406], [7.836, 2.144, 13.188], [5.438, 0.697, 13.956]]}, "run_times": ["melt and quench of 2 cells with the learned potential PET-MAD, 64 runs (162 atoms): 2,714 to 6,648 s each on 4 vCPUs (AMD EPYC, Intel Xeon).", "r²SCAN relaxation, 126 runs (162 atoms): 126 to 1,139 s each on 16 vCPUs (AMD EPYC, Intel Xeon).", "HSE06 single point, 3 runs (162 atoms): 479 to 527 s each on 16 vCPUs (AMD EPYC)."]}